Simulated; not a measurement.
{"formula": "Cd2RuF8", "space_group": "C2/m", "property": "relaxed structure and formation energy", "method": {"name": "r²SCAN", "program": "dft", "known_error": "On oxides and halides in our tests, it missed measured formation enthalpies by 0.07 eV per atom and volumes by 1% on average. Its competing phases and elements may have used any of our builds. Put on one zero, their energies agreed within 0.13 meV per atom in nine of ten, but about one magnetic run in fifty ended in another state."}, "notes": ["The hull is built from a list of measured and predicted phases of these elements, in the same method. Most of those were relaxed by a learned potential and then loosely by DFT, which in a few left the potential's cell as it was.", "In our tests the cohesive energies of 22 transition metals missed by 0.4 eV per atom on average, and a compound carries its elements' errors in proportion.", "A label such as F1 counts that element's sites, in the structure's order.", "The formation energy is relative to hcp Cd, hcp Ru and F₂ molecules.", "Our list of phases has no other structure of this formula, so none was compared.", "Its gap is called direct or indirect in the zone of the magnetic cell, which is twice as large as the crystal's primitive cell and folds its bands.", "The calculation leaves out spin–orbit coupling, which is strong on Ru, and can change or remove the moments, and with them the order and any gap.", "r²SCAN can choose the wrong magnetic order, or give one to a crystal that really has none."], "caution": "Some of these results are doubtful; see the notes after them.", "values": {"formation_energy_eV_per_atom": -2.217, "energy_above_hull_meV_per_atom": 46, "cohesive_energy_eV_per_atom": 3.62, "band_gap_eV": 0.79, "gap_is_direct": false, "least_direct_gap_eV": 0.8, "density_g_per_cm3": 5.15, "volume_Å3_per_atom": 14.0, "magnetic_order": "antiferromagnetic", "kind_of_order_is_decided_in_this_method": false, "net_moment_μB_per_formula_unit": 0.0, "dimensions_of_bonding": 3, "is_polar": false, "nearest_neighbours_Å": {"Ru–F": 1.92, "Cd–F": 2.18}, "neighbours": {"Cd": "6 F at 2.18 to 2.27 Å [CdF₆ octahedron, angles 77 to 108°]", "Ru": "6 F (4 at 1.92 and 2 at 1.94 Å) [RuF₆ octahedron, angles 85 to 95°]", "F1": "1 Ru at 1.94 Å and 1 Cd at 2.18 Å (Ru–F–Cd 125°)", "F2": "3 Cd (1 at 2.23, 1 at 2.25 and 1 at 2.27 Å)", "F3": "1 Ru at 1.92 Å and 1 Cd at 2.27 Å (Ru–F–Cd 145°)"}, "shortest_distances_of_other_pairs_Å": {"Cd–Cd": 3.4, "Cd–Ru": 3.65}, "lowest_mixture_of_other_formulas": [{"formula": "CdRuF6", "space_group": "R-3", "share_of_atoms": 0.727, "formation_energy_eV_per_atom": -2.175, "structure_is_from": "Alexandria"}, {"formula": "CdF2", "space_group": "Fm-3m", "share_of_atoms": 0.273, "formation_energy_eV_per_atom": -2.495, "structure_is_from": "the Materials Project"}], "energy_above_that_mixture_meV_per_atom": 46}, "structure": {"cell": {"a": 9.561, "b": 7.24, "c": 4.45, "beta": 88.96}, "sites": [["Cd", "4i", 0.3621, 0, 0.2463], ["Ru", "2a", 0, 0, 0], ["F", "4i", 0.136, 0, 0.3173], ["F", "4i", 0.4045, 0, 0.7428], ["F", "8j", 0.1136, 0.1911, 0.8233]], "relaxed_in": "r²SCAN", "before_relaxation": {"source": "a calculated one from the Alexandria database", "space_group": "C2/m", "cell": {"a": 9.947, "b": 7.336, "c": 4.542, "beta": 91.52}, "sites": [["Cd", "4i", 0.3679, 0, 0.2352], ["Ru", "2a", 0, 0, 0], ["F", "4i", 0.1475, 0, 0.2941], ["F", "4i", 0.404, 0, 0.7368], ["F", "8j", 0.1019, 0.1891, 0.8022]]}}, "notes_on_the_results": {"notes": ["DFT reaches this structure both by itself and after a learned potential has taken the relaxation's first steps. No distortion of lower symmetry was looked for, except any that an order of spins or orbitals brings, so the crystal may be unstable against one.", "The lowest orders that were compared lie within 1 meV per magnetic atom of each other, so in this method the crystal would order only below about 10 K, if at all, unless other pairs of spins couple more strongly.", "Through its 6 F, Cd shares edges with 2 Cd, and corners with 2 Cd (Cd–F–Cd 159°) and 3 Ru. Through its 6 F, Ru shares corners with 6 Cd.", "The magnetic order is undecided, since the lowest states are too close to rank with confidence.", "Without a U, the gap in r²SCAN of a compound with moments on an open d shell can be several times too narrow."]}, "run_times": {"relaxation_and_ground_state": ["The learned potential PET-MAD, first guess at the structure, which DFT may not use (11 atoms): 12 s on 4 vCPUs (AMD EPYC).", "r²SCAN single point, 7 runs (11 atoms): from 17 s (90 k-points, light settings) to 41 s (72 k-points, spin-polarised) on 4 vCPUs (Intel Xeon), summing to 2.9 min.", "r²SCAN single point, 10 runs (spin-polarised): from 7 s (22 atoms, 45 k-points, light settings) to 28 s (11 atoms, 288 k-points) on 16 vCPUs, summing to 2.9 min.", "r²SCAN relaxation, 2 runs (11 atoms, spin-polarised): 12 s (54 k-points, 7 steps) and 33 s (120 k-points, 10 steps) on 16 vCPUs.", "r²SCAN single point with band energies, 2 runs (22 atoms, 5×5×5 k-mesh, spin-polarised): 38 s (bands at 50 k-points) and 69 s (bands at 106 k-points) on 16 vCPUs (Intel Xeon).", "Together these used 98 vCPU-minutes."]}}